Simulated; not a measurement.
{"formula": "Y3Mn3S8", "space_group": "R-3m", "property": "plasma frequency and Fermi velocity", "method": {"name": "r²SCAN", "program": "The DFT code and BoltzTraP2 26.3.1", "known_error": "In our tests on 28 metals, its plasma frequencies missed the measured ones by 13% in the median and were mostly too high, most of all in the magnets Fe and FeSn, at 1.7 and 2.6 times the measured."}, "notes": ["BoltzTraP2 interpolated the bands from 189 irreducible k-points. The sums over the Fermi surface are at 300 K, without spin–orbit coupling. The plasma frequency is Drude's, unscreened. All electrons are taken to have one mean free path λ, which isn't calculated. Correlations that make electrons heavier are left out.", "These are the figures of the magnetic order that is given, and can change much with that order.", "The remaining notes are on the crystal's structure and ground state.", "Without a U, r²SCAN can turn an insulating sulfide or selenide with moments into a metal, as r²SCAN did GaV₄S₈ in our tests, though most such metals had no gap in HSE06 either.", "r²SCAN can give a metal moments that are too large, or that the real one lacks, and can choose the wrong order."], "caution": "Some of these results are doubtful; see the notes after them.", "structure": {"cell": {"a": 7.751, "c": 18.609}, "sites": [["Y", "9d", 0.5, 0, 0.5], ["Mn", "3a", 0, 0, 0], ["Mn", "6c", 0, 0, 0.3764], ["S", "6c", 0, 0, 0.2473], ["S", "18h", 0.1574, 0.8426, 0.0783]], "relaxed_in": "r²SCAN", "starting_structure": "a calculated one from the Alexandria database"}, "values": {"plasma_frequency_eV": 1.12, "rms_fermi_velocity_1e5_m_per_s": 2.43, "resistivity_times_mean_free_path_1e-16_ohm_m2": 102, "lowest_plasma_frequency_eV": 0.85, "highest_plasma_frequency_eV": 1.23, "resistivity_times_mean_free_path_along_best_axis_1e-16_ohm_m2": 87.6, "resistivity_times_mean_free_path_along_worst_axis_1e-16_ohm_m2": 153, "spin_polarisation_of_current_percent": 100}, "ground_state": {"method": "r²SCAN", "program": "dft", "energy_above_hull_meV_per_atom": 67, "magnetic_order": "ferromagnetic", "kind_of_order_is_decided_in_this_method": false}, "notes_on_the_results": {"notes": ["The plasma frequency is 1.23 eV in the ab plane and 0.85 along c, with a root mean square of 1.12.", "The resistivity times λ is 87.6 × 10⁻¹⁶ Ω m² in the ab plane and 153 along c, with a harmonic mean of 102.", "The mean plasma frequency is 1.12 eV for the majority spin and 0.00 eV for the minority spin, which add in squares. In these sums the two spins have 0.19 and 0.00 states per eV and atom. With one relaxation time, the current's spin polarisation is 100%, in favour of the majority spin.", "In this method it has few carriers, whose number rests on a slight overlap of the bands, so these figures are only rough.", "The remaining notes are on the crystal's structure and ground state.", "The magnetic order is undecided, since the lowest states are too close to rank with confidence."]}, "run_times": {"this_property": ["r²SCAN single point with band energies, 5 runs (14 atoms, 400 k-points, spin-polarised): from 13 s (bands at 32 k-points) to 92 s (bands at 320 k-points) on 16 vCPUs, summing to 4.2 min.", "BoltzTraP2, band interpolation and Boltzmann transport, 3 runs (14 atoms, 5 bands): from 2 s (32 irreducible k-points) to 2 s (189 irreducible k-points) on 4 vCPUs (AMD EPYC), summing to 6 s.", "Together these used 67 vCPU-minutes."]}}